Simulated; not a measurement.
{"formula": "Sr2Pd4GaAs3", "space_group": "P-4m2", "property": "optical response and colour of a metal", "method": {"name": "r²SCAN", "program": "dft", "known_error": "In our tests on 21 metals, its reflectance near 633 nm missed the measured one by 4 percentage points in the median, but by 19 to 28 in copper, TiN and AuAl₂, and in an earlier test by 38 in VN."}, "notes": ["The spectrum is that of independent particles, without local fields or spin–orbit coupling. The free electrons' damping isn't calculated, but taken as 0.1 eV. The transitions between bands are smeared by 0.1 eV, and their lifetimes, which would smooth peaks and dips, are left out.", "A reflectance is a flat surface's at normal incidence, and the colour is that of its mirror reflection in daylight. They and ε are means over polarisations. The film is free-standing and has that mean ε, and the sunlight is AM1.5G. The sphere is far smaller than the wavelength, and a value for a range is a mean over photon energy. The dip is the lowest clear local minimum from 390 to 750 nm, and its place is only rough.", "The lowest plasmon is taken as the first energy at which ε₁ rises through zero with an ε₂ under 2, or under 5 if that zero is sharp. The strongest peak of energy loss can lie far higher. Over 8 eV ε₁ often grazes zero, so the plasmon can be many eV wide, and another zero could have counted. Its energy hasn't been tested against measurement."], "values": {"unscreened_plasma_energy_of_free_electrons_eV": 4.3, "least_unscreened_plasma_energy_over_polarisations_eV": 3.27, "polarisation_of_plasmon_and_onset": "across c", "lowest_plasmon_eV": 13.18, "interband_onset_eV": null, "reflectance_percent": {"450 nm": 30, "550 nm": 58, "633 nm": 61, "650 nm": 61}, "permittivity_at_633_nm": {"ε1": -7.4, "ε2": 11}, "dip_in_reflectance": {"wavelength_nm": 410, "reflectance_percent": 23}, "interband_ε2": {"0.5 eV": 75, "0.75 eV": 36, "1 eV": 26, "1.25 eV": 16, "1.5 eV": 19, "2 eV": 9.9, "3 eV": 4.4, "5 eV": 6.3}, "plasmonic_quality_−ε1/ε2_at_633_nm": 0.7, "colour_CIELAB": {"L*": 80, "a*": -6, "b*": 27, "C*": 27}, "sunlight_absorbed_by_an_opaque_piece_percent": 39, "daylight_through_a_10_nm_film_percent": 48, "width_of_hyperbolic_range_eV": 0.0, "absorption_of_a_small_sphere_in_water_um2_per_um3": {"400 to 700 nm": 34, "700 to 1350 nm": 6.6}, "mean_interband_ε2_from_800_to_2500_nm": 29}, "structure": {"cell": {"a": 4.374, "c": 10.352}, "sites": [["Sr", "2g", 0, 0.5, 0.2467], ["Pd", "1a", 0, 0, 0], ["Pd", "1b", 0.5, 0.5, 0], ["Pd", "2g", 0, 0.5, 0.6262], ["Ga", "1c", 0.5, 0.5, 0.5], ["As", "1d", 0, 0, 0.5], ["As", "2g", 0, 0.5, 0.8692]], "relaxed_in": "r²SCAN", "starting_structure": "a calculated one from the Alexandria database"}, "ground_state": {"method": "r²SCAN", "program": "dft", "energy_above_hull_meV_per_atom": 66, "magnetic_order": "none"}, "notes_on_the_results": {"notes": ["The free electrons' plasma energy is 4.30 eV (4.7 across c and 3.3 along c). The plasmon is given for light polarised across c, where the crystal conducts best. That polarisation's ε₁ first rises through zero at 2.72 eV, but with an ε₂ of 5.2 that is too damped to count as a plasmon. The lowest zero that is sharp, or has little loss, is the plasmon at 13.18 eV. By axis, the lowest plasmons are: none under 8 eV (a zero at 2.72 eV is too damped) across c and 2.80 eV along c.", "Up to 8 eV, the mean ε₂ of the transitions between bands has a local peak of 7.1 at 3.6 eV. For light polarised across c, the ε₂ of the transitions between bands is already over 1 at 0.3 eV, the lowest energy that is looked at, so no onset is given. A clear window, in which it stays under 1 just above the plasmon, is looked for only where the plasmon lies under 5 eV.", "At 633 nm, by axis, ε is −5.6 + 11i across c and −11 + 11i along c. Depending on the polarisation, it reflects 57% across c and 69% along c, a contrast of 13 points by the unrounded values.", "Between 0.5 and 5 eV, a small sphere of it in water absorbs with its most prominent peak at 2.59 eV, where its cross-section for each volume is 67 μm² per μm³ and ε is −2.9 + 2.4i for the polarisation that absorbs most. The sphere's plasmon needs ε₁ near −3.5 and a small ε₂.", "From 5.72 eV to 6.21 eV, ε₁ is negative for one polarisation and positive for another, and that is the widest of several such stretches. But to count as hyperbolic it has to be larger in size than ε₂ in both, and no such range is 0.05 eV wide. Within that stretch it comes nearest at 6.08 eV, where ε is 0.81 + 5.7i across c and −0.31 + 5.4i along c."]}, "run_times": {"this_property": ["r²SCAN single point with independent-particle optics (10 atoms, 294 k-points, 147-point k-mesh for the optics, 166 bands, k·p interpolation between the k-points): 95 s on 4 vCPUs (AMD EPYC)."]}}